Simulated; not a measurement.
{"formula": "YMgSi", "space_group": "Pnma", "property": "orbital make-up of the electronic states", "method": {"name": "r²SCAN, with Löwdin's projections of the states", "program": "our DFT code", "known_error": "In our tests on 61 crystals, our DFT code and VASP agreed within 0.05 eV on a centre and 1 point on a share nine times in ten, but another choice of orbitals often changes a share by 10 to 60% of itself, and typically moves a centre by 0.1 eV, or by 0.3 for an early metal's d and 0.7 for a metal's p."}, "notes": ["Our DFT code projects the states on free atoms' orbitals, made orthogonal by Löwdin's method, and our own script averages over energy, so counts and shares are approximate.", "A shell's centre is the mean energy of the middle 80% of its filled states, over all its element's atoms, and its marks are the means around their 10% and 90% points. Its count includes its share of the bonds, so a formally empty shell has one too.", "Energies are from the Fermi level, and states are counted down to −17 eV. A shell may have gaps between its marks, so its centre is a mean and needn't be a level. Weight in a distant band can pull a mark far out, and the centre too.", "Densities of states are of both spins, and are converged to about 5%, except beside narrow peaks and in dips. Those at the Fermi level are averaged over about 0.1 eV, so beside a steep edge they take in its tail.", "The rest of the states lies in shells that aren't named, such as most elements' outer s, or in no orbital, as between the atoms. Most metals' empty p shells aren't projected on, so their neighbours' counts and shares take in part of that weight.", "The d shell of Y is wide enough to take in part of the neighbours' states, so its weight in the filled states and at the Fermi level can be too high."], "caution": "The crystal's structure or ground state is in some doubt; see the notes after the results.", "structure": {"cell": {"a": 7.175, "b": 4.211, "c": 8.566}, "sites": [["Y", "4c", 0.029, 0.25, 0.1731], ["Mg", "4c", 0.1429, 0.25, 0.5598], ["Si", "4c", 0.2634, 0.25, 0.8751]], "relaxed_in": "r²SCAN", "starting_structure": "a calculated one from the Alexandria database"}, "values": {"filled_shells": {"Y 4d": {"electrons_per_atom": 2.3, "centre_eV": -2.04, "lower_mark_eV": -6.2, "upper_mark_eV": -0.2}, "Si 3p": {"electrons_per_atom": 3.7, "centre_eV": -2.56, "lower_mark_eV": -4.4, "upper_mark_eV": -1.4}}, "states_at_the_fermi_level_per_eV_per_atom": 0.49, "mean_states_per_eV_per_atom_in_ranges_from_the_fermi_level": {"−1.5 to 0 eV": 0.35, "−0.3 to 0 eV": 0.56, "0 to 0.3 eV": 0.42, "0 to 1.5 eV": 0.53}, "shares_at_the_fermi_level_percent": {"Y 4d": 72, "Si 3p": 9, "the rest": 19}, "states_at_the_fermi_level_per_eV_per_atom_of_its_element": {"Y 4d": 1.06, "Si 3p": 0.13}}, "ground_state": {"method": "r²SCAN", "program": "our DFT code", "energy_above_hull_meV_per_atom": 64, "magnetic_order": "ferromagnetic"}, "notes_on_the_results": {"notes": ["Within 1.5 eV of the Fermi level the density of states, per eV and atom and averaged over about 0.1 eV, is highest (0.71) at +1.35 eV. Within 1.5 eV of the Fermi level it is lowest (0.21) at −0.95 eV.", "The remaining notes are on the crystal's structure and ground state.", "DFT often gives a metal weak moments that the real one lacks, so this one's may not be real."]}, "run_times": {"this_property": ["Our DFT code, r²SCAN single point with density of states (12 atoms, 180 k-points, 1,152-point k-mesh for the density of states, spin-polarised): 56 s on 16 vCPUs (AMD EPYC)."]}}